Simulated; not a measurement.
{"step": "cod* + O* → cyclo[CCH2CH2CHCHCH2CH2CH]* + OH*", "abbreviations": {"cod": "1,5-cyclooctadiene, C8H12"}, "face": "Ir(211)", "about": "Part of a network of reactions for the thermal atomic layer deposition of Ir on itself. The slab was cut from the crystal at rev-vdW-DF2's lattice (a = 3.859 Å), and is 8.5 Å thick, with its lowest 50% of atoms held. It has (111) terraces three atoms wide, between (100) steps. In rev-vdW-DF2's tests of this slab with Cl, CO and an adatom, a finer k-mesh than the energies' moved an energy of adsorption by up to 0.008 eV (0.4%), a wider cell (where the site was the same) by 0.009 eV (0.5%), and more held layers by 0.02 eV (1.2%), where the percentages are of those energies' mean size.", "method": "Plane-wave PAW DFT in our DFT code. rev-vdW-DF2 made the structures and vibrations, from starts that learned potentials proposed, and r²SCAN+rVV10, optB88-vdW and RPBE are single points on those structures. optB88-vdW is close kin to rev-vdW-DF2, so their agreement shows little, and RPBE has no dispersion, so it binds large fragments too weakly. A star marks what is adsorbed. Each fragment is alone in its cell on a clean face, where a film that grows is crowded and rough. Energies are electronic, with no zero-point energy unless they say so. The slab is Ir72, with its lowest 36 atoms held, in a cell of 1.09 nm² by 25 Å, with a dipole correction. Its k-mesh is 2×2 shifted for structures and 3×3 shifted for energies, which are extrapolated from a Gaussian smearing of 0.2 eV. Each energy had a search for lower electronic states. rev-vdW-DF2's also tested for a magnet, and the other methods have spin only where it found one. Wavenumbers are with the slab held still, so by the reduced mass the stretch of a bond to one of its atoms is too low, by up to about half where that atom is much the lighter. Reactants and products are each at their lowest found, and apart, from runs that aren't among those timed here. Atoms count as bonded within 1.22 times the sum of their covalent radii plus 0.1 Å, and hollows of different stacking aren't told apart.", "search": "The learned potential PET-MAD began 18 scans and 40 guesses with the bonds half made, and refined the lowest, which it also tried at 24 other places. Another learned potential climbed from 32 copies of the lowest tops. DFT tried 4 of the lowest paths, and a lower one may exist. Moves between sites and conformers are taken to be faster than the step. One calculator jumped between all these structures, which is the likely cause of any warning on its trajectory's energy.", "known_errors": ["Against 15 barriers of small molecules on Ru, Rh, Ir and NiAl, derived from measurements (three are those of functionals that match molecular beams, one of them RPBE), the mean absolute error was 0.41 eV (46% of the mean size) in rev-vdW-DF2, 0.50 (55%) in r²SCAN+rVV10, 0.35 (39%) in optB88-vdW and 0.16 (18%) in RPBE. On average rev-vdW-DF2 put the 7 from the gas 0.56 eV (77%) too low, the 5 splittings on the surface 0.29 eV (31%) too low and the 3 recombinations 0.28 eV (22%) too high. In rev-vdW-DF2, 29 differences between them of over 0.2 eV (0.87 on average) were 58% off, and 86% had the right sign. So rev-vdW-DF2 missed our pass mark (0.2 eV and 25%, with differences under 50% off and 85% right in sign). RPBE met it. Trends between faces are barely tested. No measured case had a halogen, a precursor or a large ligand, or was on Mo or a silicide.", "A random 162 steps were searched again on PET-MAD alone, about three times as hard and from another seed. In rev-vdW-DF2 its top was over 0.1 eV lower (about 14% of a typical barrier) in 24, and that much higher in 11. Only 10 of the lower ones were converged saddles that lead to the products, and those were at most 0.5 eV lower.", "As a test of the program alone, VASP made r²SCAN+rVV10 single points on the same structures for 1099 steps of smaller fragments without spin. Its barriers differed from our DFT code's by a mean 0.004 eV (0.6% of their mean size), and by at most 0.03."], "outcome": "The top is a saddle that was converged on DFT's forces, with a negative curvature along its mode. DFT relaxations from its two sides gave the structures before and after it. Those could stop at 0.05 eV/Å, so either may be a shelf and no true minimum.", "top_above_the_reactants_eV": {"rev-vdW-DF2": 1.58, "r²SCAN+rVV10": 1.7, "optB88-vdW": 1.62, "RPBE": 1.55, "range": "0.15 eV, 9% of their mean size (0.12 eV without RPBE)"}, "reaction_energy_eV": {"rev-vdW-DF2": -0.13, "r²SCAN+rVV10": -0.27, "optB88-vdW": 0.0, "RPBE": -0.03, "range": "0.27 eV, 251% of their mean size (0.27 eV without RPBE)", "signs": "too near zero to tell"}, "rates": {"about": "By transition-state theory, at kT/h over the highest in free energy of the top and the two sides, with no tunnelling, diffusion or count of equivalent paths. Where two fragments meet, a constant is per site, and is to be multiplied by both coverages. The adsorbate's atoms vibrate harmonically on a rigid slab, with imaginary modes and those under 50 cm⁻¹ raised to that, which understates the entropy of what is loosely bound.", "°C": [200, 300, 400], "forward": {"rev-vdW-DF2_zero_point_change_to_the_top_eV": -0.15, "rev-vdW-DF2_prefactor_over_the_top_at_300_°C_per_s": "1.0e+13", "log10_rate_constant_per_s": {"rev-vdW-DF2": [-2.3, 0.4, 2.3], "r²SCAN+rVV10": [-3.6, -0.7, 1.4], "optB88-vdW": [-2.7, 0.1, 2.1], "RPBE": [-2.0, 0.7, 2.6], "range": [1.6, 1.4, 1.2], "range_without_RPBE": [1.3, 1.1, 0.9]}}, "backward": {"rev-vdW-DF2_zero_point_change_to_the_top_eV": -0.1, "rev-vdW-DF2_prefactor_over_the_top_at_300_°C_per_s": "1.0e+13", "log10_rate_constant_per_s": {"rev-vdW-DF2": [-4.3, -1.3, 0.9], "r²SCAN+rVV10": [-7.0, -3.5, -1.0], "optB88-vdW": [-3.2, -0.3, 1.7], "RPBE": [-2.8, 0.0, 1.9], "range": [4.2, 3.5, 2.9], "range_without_RPBE": [3.8, 3.2, 2.7]}}}, "in_rev-vdW-DF2": {"apart": {"cod*": "C to 1 Ir (×4)", "O*": "O to 2 Ir", "cyclo[CCH2CH2CHCHCH2CH2CH]*": "C to 2 Ir (×2); C to 1 Ir (×2); H to 1 Ir", "OH*": "O to 2 Ir"}, "along_the_path": {"before": {"eV_against_the_top_on_the_structures_mesh": -1.53, "parting_C11–H12_Å": 1.1, "forming_H12–O21_Å": 3.51, "bonded": "C to 1 Ir (×4); O to 2 Ir"}, "top": {"eV_against_the_top_on_the_structures_mesh": 0.0, "parting_C11–H12_Å": 1.41, "forming_H12–O21_Å": 1.17, "bonded": "C to 1 Ir (×4); O to 1 Ir"}, "after": {"eV_against_the_top_on_the_structures_mesh": -0.96, "parting_C11–H12_Å": 4.58, "forming_H12–O21_Å": 0.98, "bonded": "C to 1 Ir (×4); O to 2 Ir"}}, "at_the_top": {"bonds_to_the_slab_Å": {"C1–Ir(s)": [2.17], "C3–Ir(s)": [2.19], "C11–Ir(s)": [2.02], "C13–Ir(s)": [2.25], "O21–Ir(s)": [1.85]}, "own_bonds_Å": {"C1–C3": 1.43, "C3–C5": 1.52, "C5–C8": 1.54, "C8–C11": 1.49, "C11–C13": 1.42, "C13–C15": 1.52, "C1–C18": 1.51, "C15–C18": 1.53, "H12–O21": 1.17}, "bader_charge_e": -0.53, "bader_charges_e": {"C1": -0.1, "C3": -0.09, "C5": 0.06, "C8": 0.06, "C11": -0.26, "C13": -0.08, "C15": 0.05, "C18": 0.06, "O21": -0.8}, "work_function_eV": {"clean": 5.53, "with_it": 4.56}, "d_band_centre_of_the_bonded_atoms_when_clean_eV": -1.9, "largest_move_of_a_slab_atom_Å": 0.12, "wavenumbers_cm-1": "1310i 55 80 118 134 169 176 220 231 275 313 344 348 420 472 519 578 628 671 712 724 778 808 812 835 840 888 956 975 984 1013 1020 1059 1127 1167 1177 1200 1215 1249 1265 1286 1294 1311 1338 1345 1359 1387 1399 1417 1425 1429 1445 2880 2892 2903 2919 2927 2932 2938 2963 2970 2978 3020", "structure_Å": "C1 0.00 0.00 2.14; H2 -1.04 0.36 2.13; C3 0.99 1.04 2.10; H4 0.55 2.04 1.99; C5 2.28 1.11 2.89; H6 2.07 0.74 3.91; H7 2.54 2.17 2.99; C8 3.58 0.43 2.38; H9 4.32 0.48 3.20; H10 4.00 1.03 1.56; C11 3.47 -0.99 1.93; H12 4.70 -1.67 1.86; C13 2.59 -2.03 2.31; H14 3.03 -3.03 2.31; C15 1.41 -1.93 3.24; H16 1.73 -1.35 4.13; H17 1.20 -2.95 3.62; C18 0.07 -1.38 2.75; H19 -0.38 -2.10 2.04; H20 -0.62 -1.37 3.62; O21 5.44 -2.57 1.71; Ir(s) 0.71 0.21 0.09; Ir(s) 2.79 -1.54 0.12; Ir(s) 5.00 -3.32 0.07"}}, "run_times": ["a search for a fragment's poses with the learned potential PET-MAD (92 atoms): 566 s on 16 vCPUs (AMD EPYC).", "a search for a step's saddles with the learned potential PET-MAD (93 atoms): 744 s on 16 vCPUs (Intel Xeon).", "rev-vdW-DF2 search for a saddle and its ends in our DFT code, with the learned potential PET-MAD choosing the steps, 2 runs (93 atoms): 805 to 1,221 s each on 16 vCPUs (AMD EPYC).", "rev-vdW-DF2 relaxation of a slab in our DFT code (72 atoms): 37 s on 16 vCPUs (AMD EPYC).", "rev-vdW-DF2 single point on a slab in our DFT code, with a search for lower electronic states, 3 runs (72 to 93 atoms): 23 to 1,064 s each on 16 vCPUs (AMD EPYC, Intel Xeon).", "r²SCAN+rVV10 single point on a slab in our DFT code, with a search for lower electronic states, 2 runs (72 to 93 atoms): 120 to 193 s each on 16 vCPUs (AMD EPYC).", "optB88-vdW single point on a slab in our DFT code, with a search for lower electronic states, 2 runs (72 to 93 atoms): 48 to 70 s each on 16 vCPUs (AMD EPYC).", "RPBE single point on a slab in our DFT code, with a search for lower electronic states, 2 runs (72 to 93 atoms): 37 to 67 s each on 16 vCPUs (AMD EPYC).", "searches for saddles and their ends with a learned potential, and not DFT (93 atoms): 27 s on one shared H100.", "rev-vdW-DF2 force constants of an adsorbate by finite differences in our DFT code, 4 runs (93 atoms): 546 to 1,245 s each on 16 vCPUs (AMD EPYC, Intel Xeon)."]}